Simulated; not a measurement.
{"molecule": "Sb(OMe)2", "what": "The cross section and rate for the ionisation of dimethoxoantimony by electrons, with its polarisability, in the gas", "formula": "C2H6O2Sb", "ligands": {"OMe": "methoxo"}, "about": "Each species is calculated as one molecule in vacuum, in its lowest form found. Molecules are chosen to fill series, and some have never been made.", "series": ["The ions of M(OMe)2, in the gas", "The ions of SbX2, in the gas", "The ions of Sb(OMe)ₙ, in the gas"], "method": {"structure": "The lowest form found of the neutral, a doublet, from starts that the learned potential OrbMol-v2 proposed. It was relaxed in ωB97X-D3(BJ), in PySCF.", "cross_section": "The binary-encounter-Bethe (BEB) model of Kim and Rudd (Phys. Rev. A 50, 3954), a formula with no fitted constant, on the binding and kinetic energies of Hartree–Fock orbitals from PySCF 2.15.1. Those are in def2-TZVP. The level with the largest share (93%) of the orbital that ωB97X-D3(BJ)'s ion lacks is moved to ωB97M-V's vertical ionisation energy, as is any that lies above that, and the others keep Hartree–Fock's energies, which are often too deep. The rates depend strongly on those levels, so they're rougher than the peak. It's the total over all the ions that a collision gives, but leaves out excitation followed by autoionisation. Orbitals of like energies are listed together. Atoms beyond Ne have that basis uncontracted, and SBKJC core potentials, after Huo and Kim (Chem. Phys. Lett. 319, 576). Ionisation from those cores is left out.", "on_G₀W₀'s_levels": "The same sum, on ωB97X-D3(BJ)'s orbitals in that basis, with their binding energies from PySCF's G₀W₀ (density-fitted, by analytic continuation), and with no level moved. Each estimates a band of the photoelectron spectrum, without spin–orbit coupling, though beyond about 20 eV a real band often breaks up into satellites. Levels that DFT puts deeper than 40 eV only keep DFT's energies, and are marked so. A level's make-up is Löwdin's, in the free atoms' orbitals. Each spin has levels of its own, which only roughly stand for the ion's multiplets.", "dipole_and_polarisability": "ωB97M-V without its VV10 term, in PySCF, with all electrons in x2c-TZVPPall and diffuse functions. The polarisability is the electronic part alone, from the dipole in small static fields."}, "checks_against_measurements": ["On 13 measured peak cross sections of main-group molecules (etchants, CO2 and halides of Si, Ga, Ge and Sn), BEB on Hartree–Fock's levels is off by a mean of 1.54 Å² (20.6%), and it misses the limits that were set beforehand (20% in values, 50% in their differences, and 85% of those with the right sign). Its mean signed error is -9.8%, and its largest is 3.71 Å². Its differences between related molecules are 38% off, and 10 of the 11 that are clearly not zero have the right sign. On those 13, BEB on G₀W₀'s levels is off by 22.7%, and misses the limits too. On 7 more (alcohols, oxides of nitrogen and C2H2), which are too few to judge, the two are off by 12.5% and 20.6%, or 16.1% and 19.5% with a rough value for SiMe4.", "The rates, and the cross sections away from the peak, aren't checked.", "On 240 measured photoelectron bands up to 20 eV, of 50 small closed-shell molecules with no metal (matched in order), G₀W₀ is off by a mean of 0.24 eV (1.6%) and at most 1.0 eV, which passes the limit of 3% that was set beforehand. On 58 measured first bands of closed shells, many with heavy atoms, G₀W₀ is off by a mean of 0.15 eV (1.3%) and at most 0.5 eV, which passes the limit of 3% that was set beforehand. Radicals' aren't checked.", "On 16 measured polarisabilities (of hydrides, halides, three metallocenes and OsO4), ωB97M-V is off by a mean of 0.31 Å³ (3.6%), which passes the limit of 6% that was set beforehand, as do its trends. It had no case like this one, so this counts as unchecked."], "vertical_ionisation_energy_eV": {"ωB97M-V": 7.64, "PBE0-D3(BJ)": 7.63, "r²SCAN-D4": 7.59, "B2GP-PLYP-D3(BJ)": 7.53, "CCSD(T)": 7.55}, "Hartree–Fock_orbitals_[binding_eV,kinetic_eV,electrons]": [[8.3, 18.4, 1, "moved to the ionisation energy"], [10.8, 37.5, 1], [11.5, 43.8, 1], [12.0, 54.6, 2], [12.3, 45.7, 3], [12.7, 44.4, 1], [13.8, 40.5, 1], [14.4, 39.7, 1], [16.2, 36.6, 4], [16.4, 45.0, 2], [17.2, 32.7, 2], [17.2, 36.4, 2], [19.2, 34.0, 1], [20.0, 30.6, 1], [24.9, 40.6, 4], [35.9, 68.6, 4], [306.6, 436.0, 4], [559.0, 794.5, 4]], "BEB_cross_section_Å²": {"8 eV": 0.0609, "10 eV": 0.415, "12 eV": 0.8, "15 eV": 1.98, "20 eV": 4.42, "30 eV": 8.34, "50 eV": 11.7, "70 eV": 12.5, "100 eV": 12.3, "200 eV": 9.87, "500 eV": 5.86, "1000 eV": 3.57}, "its_peak": {"eV": 77, "Å²": 12.5}, "BEB_rate_coefficient_for_Maxwellian_electrons_m³_per_s": {"kT = 2 eV": {"value": 5.1e-16, "with_the_methods'_highest_and_lowest_ionisation_energies": [5.1e-16, 5.5e-16]}, "kT = 3 eV": {"value": 3.1e-15, "with_the_methods'_highest_and_lowest_ionisation_energies": [3.1e-15, 3.3e-15]}, "kT = 5 eV": {"value": 1.7e-14, "with_the_methods'_highest_and_lowest_ionisation_energies": [1.7e-14, 1.8e-14]}, "kT = 10 eV": {"value": 8.6e-14, "with_the_methods'_highest_and_lowest_ionisation_energies": [8.6e-14, 8.7e-14]}}, "on_G₀W₀'s_levels": {"G₀W₀_levels_[binding_eV,kinetic_eV,electrons,make-up]": [[7.8, 21.3, 1, "83% Sb 5p"], [10.0, 51.4, 1, "67% O 2p"], [10.5, 55.7, 2, "74% O 2p"], [10.6, 57.9, 1, "77% O 2p"], [11.2, 47.9, 1, "58% O 2p"], [11.3, 42.6, 2, "50% O 2p"], [11.5, 45.4, 1, "52% O 2p"], [12.9, 42.2, 1, "36% O 2p, 22% Sb 5s"], [13.3, 42.9, 1, "36% O 2p, 20% Sb 5s"], [15.1, 34.2, 4, "48% C 2p, 25% H 1s"], [15.2, 42.7, 2, "43% O 2p, 33% C 2p"], [15.8, 30.5, 2, "46% C 2p, 23% H 1s"], [15.8, 38.3, 2, "38% O 2p, 36% C 2p"], [17.7, 32.8, 1, "33% O 2p, 32% Sb 5s"], [18.1, 31.0, 1, "38% Sb 5s, 27% O 2p"], [22.1, 42.5, 3, "37% C 2s, 31% H 1s"], [22.3, 39.1, 1, "35% C 2s, 27% H 1s"], [30.3, 69.2, 3, "66% O 2s"], [30.7, 66.2, 1, "64% O 2s"], [280.6, 435.6, 4, "99% C 1s", "DFT's"], [522.7, 793.9, 4, "100% O 1s", "DFT's"]], "BEB_cross_section_Å²": {"8 eV": 0.0317, "10 eV": 0.345, "12 eV": 1.02, "15 eV": 2.45, "20 eV": 5.5, "30 eV": 9.86, "50 eV": 13.4, "70 eV": 14.2, "100 eV": 13.9, "200 eV": 11.1, "500 eV": 6.52, "1000 eV": 3.96}, "its_peak": {"eV": 74, "Å²": 14.2}, "BEB_rate_coefficient_for_Maxwellian_electrons_m³_per_s": {"kT = 2 eV": 5.7e-16, "kT = 3 eV": 3.7e-15, "kT = 5 eV": 2.1e-14, "kT = 10 eV": 1e-13}, "agreement": "Its first level, at 7.79 eV, is 2% above ωB97M-V's vertical ionisation energy. Its peak is 14% above that on Hartree–Fock's levels, and its rate at kT = 3 eV is 18% above theirs."}, "in_ωB97M-V": {"dipole_moment_D": 0.09, "mean_polarisability_Å³": 11.2}, "atoms_in_ωB97X-D3(BJ)_Å": "Sb 0.000 0.000 0.000; C -2.826 -0.639 -0.495; O -1.539 -1.179 -0.236; H -2.791 0.162 -1.241; H -3.276 -0.240 0.422; H -3.461 -1.443 -0.874; C -0.318 0.314 -2.904; O -0.217 0.999 -1.665; H -0.999 -0.542 -2.844; H 0.663 -0.046 -3.236; H -0.702 1.016 -3.648", "run_times": ["ωB97X-D3(BJ) relaxations of a neutral species, with its vibrations, and its single points in four functionals and with spin–orbit coupling, and its ions at that structure, its Hartree–Fock orbitals and its dipole in small fields, in PySCF (11 atoms): 424 s on 8 vCPUs (AMD EPYC).", "ωB97X-D3(BJ) single points of a neutral and its cation, with the neutral's Hartree–Fock orbitals and G0W0 levels, in PySCF (11 atoms): 88 s on 4 vCPUs (AMD EPYC)."]}